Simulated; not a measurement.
{"formula": "RhPdPt6", "space_group": "P4/mmm", "property": "magnetic ordering temperature, exchange couplings and magnons", "method": {"name": "r²SCAN linear response, with a classical Monte Carlo", "program": "The DFT code and UppASD 6.0.2"}, "notes": ["The spins are turned slightly, with all the electrons free to relax, and the energy is mapped on E = −Σ J e·e over pairs of unit vectors, so a positive J favours parallel spins.", "The Curie–Weiss temperature is much rougher than an ordering temperature, and can have the wrong sign where couplings compete.", "A coupling's neighbours are the number of such pairs that an atom of its first site has, on average.", "An element's sites are numbered as they come in the structure.", "The values leave out spin–orbit coupling.", "The remaining notes are on the crystal's structure and ground state.", "The magnetic orders were compared without spin–orbit coupling, which is strong on Rh, and can change which is lowest.", "r²SCAN can give a metal moments that are too large, or that the real one lacks, and can choose the wrong order."], "caution": "Some of these results are doubtful; see the notes after them.", "structure": {"cell": {"a": 3.922, "c": 7.859}, "sites": [["Rh", "1a", 0, 0, 0], ["Pd", "1b", 0, 0, 0.5], ["Pt", "1c", 0.5, 0.5, 0], ["Pt", "1d", 0.5, 0.5, 0.5], ["Pt", "4i", 0, 0.5, 0.247]], "relaxed_in": "r²SCAN", "starting_structure": "a calculated one from the Alexandria database"}, "values": {"curie_temperature_K": 436, "mean_field_temperature_K": 578, "curie_weiss_temperature_K": 506, "model_keeps_the_order": true, "magnon_bandwidth_meV": 864, "mean_spins_with_what_they_induce_μB": {"Rh": 1.21, "Pd": 0.31, "Pt1": 0.44, "Pt2": 0.43, "Pt3": 0.41}, "chief_couplings": [{"pair": "Rh–Pt3", "distance_Å": 2.76, "neighbours": 8, "J_meV": 18.0}, {"pair": "Pt1–Pt3", "distance_Å": 2.76, "neighbours": 8, "J_meV": 9.9}, {"pair": "Rh–Pt1", "distance_Å": 2.77, "neighbours": 4, "J_meV": 16.9}, {"pair": "Pd–Pt2", "distance_Å": 2.77, "neighbours": 4, "J_meV": 8.3}, {"pair": "Pt3–Pt3", "distance_Å": 2.77, "neighbours": 4, "J_meV": 9.5}, {"pair": "Pd–Pt3", "distance_Å": 2.79, "neighbours": 8, "J_meV": 3.4}, {"pair": "Pt2–Pt3", "distance_Å": 2.79, "neighbours": 8, "J_meV": 9.7}, {"pair": "Rh–Rh", "distance_Å": 3.92, "neighbours": 4, "J_meV": -3.5}]}, "ground_state": {"method": "r²SCAN", "program": "dft", "energy_above_hull_meV_per_atom": 0, "magnetic_order": "ferromagnetic"}, "notes_on_the_results": {"notes": ["In this calculation it is a metal.", "All of one atom's couplings add up to: Rh +236, Pd +77.0, Pt1 +146, Pt2 +133, Pt3 +130 meV. The model fades them out between 12 and 24 Å, and each sum is of the faded ones, though the chief couplings are given whole.", "In the model this order is stable against every small turn, so no spiral, canting or other order lies lower.", "Pairs with the small moments of Pd, Pt1, Pt2 and Pt3 carry 97% of the couplings. Such moments change their size as they turn, which the model leaves out, so the temperatures are rough. Couplings that oppose this order cancel 34% of those that favour it. The Monte Carlo's figure is sensitive to errors in that share.", "The magnons are from linear spin-wave theory without anisotropy, and the stiffness D of ħω = Dq² is 566 meV Å². That is an exchange stiffness A of 7.6 pJ/m. But the long waves depend too much on distant couplings for that to be given as a value. The higher magnons would be broadened by the electrons' spin flips.", "The response is on a k-mesh of 1,183 points, with a smearing of 0.1 eV.", "A metal's distant couplings converge slowly. In our test on 142 metals of up to 16 atoms, by the force theorem, a k-mesh 1.5 times as fine, with the couplings faded out by 36 Å, changed the mean-field temperature by a median 1%. It changed those stiffnesses and magnon speeds that we would give as values by a median 3%, and one in ten by over 14%, and it reversed the order's stability against small turns in 9 of the metals.", "The remaining notes are on the crystal's structure and ground state.", "Spin–orbit coupling takes the ground state's density of states at the Fermi level from 1.17 to 1.43 per eV per atom. So large a change may come from a sharp peak, and is then unreliable."]}, "run_times": {"this_property": ["r²SCAN single point (8 atoms, 128 k-points, spin-polarised, light settings): 9 s on 4 vCPUs (AMD EPYC).", "r²SCAN single point with exchange couplings (8 atoms, 1,183 k-points, spin-polarised): 15 min on 16 vCPUs (Intel Xeon).", "UppASD, classical Heisenberg Monte Carlo temperature scan with the model's ground state and spin waves (8 spins and 15,216 couplings per cell, supercells of some thousands of spins): 16 min on 4 vCPUs (AMD EPYC).", "Together these used 5.2 vCPU-hours."]}}